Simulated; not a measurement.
{"formula": "Rb4InU3O12", "space_group": "I4/mmm", "property": "relaxed structure and formation energy", "method": {"name": "r²SCAN+U (U = 1 eV on uranium)", "program": "dft", "known_error": "On oxides and halides of Ce and uranium in our tests, it missed measured formation enthalpies by 0.04 eV per atom on average."}, "notes": ["A learned potential took the relaxation's first steps, and DFT finished it. No distortion of lower symmetry was looked for, except any that an order of spins or orbitals brings, so the crystal may be unstable against one.", "The values with spin–orbit coupling rest on a further run, with no atom moved and the spins started along c. All the others leave it out.", "The hull is built from a list of measured and predicted phases of these elements, in the same method. Most of those were relaxed by a learned potential and then loosely by DFT, which in a few left the potential's cell as it was.", "The energies of the metals with a U, and of O₂, F₂ and Cl₂, each have a shift that is fitted to measured formation enthalpies.", "A label such as U1 counts that element's sites, in the structure's order.", "Our list of phases has no other structure of this formula, so none was compared.", "The moments on uranium are the spins alone, without the orbital moment, which opposes the spin and is usually as large or larger. The real moments on uranium, and their order, may be quite different, or they may vanish.", "Uranium has no stable isotope, so this crystal is radioactive.", "The formation energy isn't corrected for spin–orbit coupling.", "In our tests on UO₂, CeO₂ and CeF₃, the gap in r²SCAN+U was about 1 to 3 eV too narrow (against the measured gaps in Chen and Kaltsoyannis, J. Phys. Chem. C 126, 11426, 2022; Lukens et al., Chemical Science, 2023; and Itoh et al., Journal of Luminescence, 2009).", "With spin–orbit coupling a gap in r²SCAN+U is usually too narrow, so it needn't be nearer the real one than the gap without.", "r²SCAN+U can choose the wrong magnetic order, or give one to a crystal that really has none.", "With a U, an order of the f orbitals can distort a crystal far more than it really does."], "caution": "Some of these results are doubtful; see the notes after them.", "values": {"formation_energy_eV_per_atom": -2.82, "energy_above_hull_meV_per_atom": 25, "band_gap_eV": 1.39, "density_g_per_cm3": 7.16, "volume_Å3_per_atom": 15.81, "magnetic_order": "ferromagnetic", "kind_of_order_is_decided_in_this_method": false, "net_moment_μB_per_formula_unit": 1.0, "band_gap_with_spin_orbit_eV": 1.08, "dimensions_of_bonding": 3, "is_polar": false, "nearest_neighbours_Å": {"U–O": 2.02, "In–O": 2.19, "Rb–O": 3.03}, "neighbours": {"Rb": "12 O (4 at 3.03 and 8 at 3.04 Å) [RbO₁₂ cuboctahedron]", "In": "6 O (2 at 2.19 and 4 at 2.28 Å) [InO₆ octahedron]", "U1": "6 O (2 at 2.09 and 4 at 2.20 Å) [UO₆ octahedron]", "U2": "6 O (2 at 2.02, 2 at 2.10 and 2 at 2.14 Å) [UO₆ octahedron]", "O1 and O4": "2 U at 2.10 to 2.20 Å (180° apart) and 4 Rb at 3.03 to 3.04 Å", "O2 and O3": "1 U at 2.02 to 2.09 Å, 1 In at 2.19 to 2.28 Å and 4 Rb at 3.04 Å"}, "shortest_distances_of_other_pairs_Å": {"Rb–In": 3.72, "Rb–U": 3.72}, "lowest_mixture_of_other_formulas": [{"formula": "Rb2UO4", "space_group": "I4/mmm", "share_of_atoms": 0.35, "formation_energy_eV_per_atom": -2.81, "structure_is_from": "the Materials Project"}, {"formula": "Rb2U2O7", "space_group": "Imma", "share_of_atoms": 0.275, "formation_energy_eV_per_atom": -3.013, "structure_is_by_analogy": true}, {"formula": "RbUO3", "space_group": "Pm-3m", "share_of_atoms": 0.25, "formation_energy_eV_per_atom": -3.158, "structure_is_from": "the Materials Project"}, {"formula": "In2O3", "space_group": "Ia-3", "share_of_atoms": 0.125, "formation_energy_eV_per_atom": -1.94, "structure_is_from": "the Materials Project"}], "energy_above_that_mixture_meV_per_atom": 25}, "structure": {"cell": {"a": 8.597, "c": 8.556}, "sites": [["Rb", "8f", 0.25, 0.25, 0.25], ["In", "2a", 0, 0, 0], ["U", "2b", 0, 0, 0.5], ["U", "4c", 0, 0.5, 0], ["O", "4d", 0, 0.5, 0.25], ["O", "4e", 0, 0, 0.2557], ["O", "8i", 0.265, 0, 0], ["O", "8j", 0.2444, 0.5, 0]], "relaxed_in": "r²SCAN+U (U = 1 eV on uranium)", "before_relaxation": {"source": "a calculated one from the Alexandria database", "space_group": "Im-3m", "cell": {"a": 8.65}, "sites": [["Rb", "8c", 0.25, 0.25, 0.25], ["In", "2a", 0, 0, 0], ["U", "6b", 0, 0.5, 0.5], ["O", "12d", 0.25, 0, 0.5], ["O", "12e", 0.2632, 0, 0]]}}, "notes_on_the_results": {"notes": ["Another state ties with parallel spins, which are shown by convention.", "The crystal's structure is within 0.1 Å of space group Im-3m.", "The crystal's relaxation began in space group Im-3m with 20 atoms in the primitive cell, and didn't keep that symmetry.", "Through its 6 O, In shares corners with 6 U. Through its 6 O, each U shares corners with 2 In and 4 U (U–O–U 180°). That count leaves out Rb.", "The formation energy is relative to bcc Rb, tetragonal In, uranium's fitted energy and O₂'s fitted energy.", "The Rb₂U₂O₇ in the mixture lies 8 meV per atom below a measured form, which is in space group P2_1/c (COD 1529012).", "The magnetic order is undecided, since the lowest states are too close to rank with confidence. The spins lie 7.4 Å or more apart and hardly couple, so they would be paramagnetic at all but the lowest temperatures.", "Occupations of the f shells' natural orbitals, out of 1 for each spin, with U = 1 eV on uranium: U2, majority 0.32, 0.28, 0.24, 0.16, 0.15, 0.12, 0.00 and minority 0.32, 0.27, 0.24, 0.16, 0.15, 0.12, 0.00; U1, majority 1.00, 0.26, 0.20 × 2, 0.09 × 2, 0.06 and minority 0.19, 0.16 × 2, 0.09 × 2, 0.06, 0.00. These 5f orbitals are found without spin–orbit coupling, which would mix them, so the real states are combinations of them.", "The electrons with a U may settle in several states, and this is the lowest that a search found in this cell. The orbitals with a U have less symmetry than the starting structure, and the atoms were free to follow.", "Whether the band gap is direct is left open, since the calculated cell is nearly 4 copies of a smaller one, whose bands it folds together."]}, "run_times": {"relaxation_and_ground_state": ["The learned potential PET-OMat, first guess at the structure, which DFT may not use (20 atoms): 7 s on 4 vCPUs (AMD EPYC).", "r²SCAN+U single point, 10 runs: from 30 s (20 atoms, 3×3×3 k-mesh, spin-polarised) to 2.3 min (40 atoms, 16 k-points, spin-polarised, light settings) on 4 vCPUs (Intel Xeon), summing to 11 min.", "r²SCAN+U single point, 3 runs (spin-polarised): from 44 s (20 atoms, 5×5×5 k-mesh) to 1.7 min (40 atoms, 54 k-points) on 16 vCPUs (Intel Xeon), summing to 3.5 min.", "r²SCAN+U search for the lowest filling of the orbitals, 3 runs (20 atoms, 2×2×2 k-mesh, spin-polarised, light settings): 32 s to 7.5 min each on 4 vCPUs (Intel Xeon), summing to 13 min.", "r²SCAN+U relaxation, 2 runs (20 atoms, 4×4×4 k-mesh, spin-polarised): 2.8 min (10 steps) and 3.5 min (11 steps) on 16 vCPUs (Intel Xeon).", "r²SCAN+U single point with band energies, 2 runs (20 atoms, 108 k-points, spin-polarised): 33 s (bands at 11 k-points) and 47 s (bands at 37 k-points) on 16 vCPUs (Intel Xeon).", "r²SCAN+U single point with band energies (20 atoms, 3×3×3 k-mesh, bands at 12 k-points, spin-polarised): 62 s on 4 vCPUs (Intel Xeon).", "r²SCAN+U+SOC single point with band energies, 2 runs (20 atoms, 3×3×3 k-mesh): 2.5 min (with a search for the band edges over many further k-points) and 3.8 min (bands at 12 k-points) on 16 vCPUs.", "Together these used 6.3 vCPU-hours."]}}